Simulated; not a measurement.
{"material": "amorphous SiO₂/largely crystalline HfO₂ with an oxide layer of 75% Sn and 25% Mo", "family": "dipole layers between amorphous silica and largely crystalline hafnia", "design": {"dopant": "Sn", "codopant": "Mo", "share": 25}, "added_cations_1e14_per_cm2": {"Mo": 1.81, "Sn": 5.44}, "method": "Learned potentials made this structure. NEP89 quenched the two films, and PET-MAD relaxed them, and then, with every mass set to 25 u, melted the middle of the stack at 5000 K, held it at 3200 K for 4.5 ps, cooled it to 1400 K in 9 ps and then to 100 K, and relaxed it. r²SCAN at 500 eV (PAW, Γ point, dipole correction) then relaxed it for up to 12 steps, towards 0.12 eV/Å. Atoms tagged 0 stayed where the potentials put them, and those tagged 2 moved as one body. The undoped stacks' and crystalline oxides' values were calculated beforehand in the DFT code, with the same PAW files. A threshold shift is the vacuum step of a blank, which is the same stack with a layer of HfO₂, less this stack's.", "check_against_measurements": "This method missed its check: for six elements, differences between mean shifts were 0.32 V off, where 0.25 was allowed and predicting no change gives 0.44. That supports a large change's direction, and not its size. The other quantities are unchecked. No measured shift was compared for Mo. No measured shift was compared for Sn.", "limits": "There is no silicon channel, gate metal or fixed charge, and the layer was put at the interface by hand. The potentials have no explicit long-range electrostatics. PET-MAD's energies favour large dipoles more than r²SCAN's do, so it probably exaggerates differences between layers. The slab's free faces can set its gap. The melt's height is fixed by an assumed volume for each oxide, which the added thickness mostly repeats.", "note": "This is one small glass. Its step scatters from glass to glass by 0.6 to 1.2 V, depending on the layer, so only the mean of many is a prediction. A state's shares are as the DFT code divides it among the atoms, and another division would give other shares.", "zero_of_the_shifts": "The blank only adds HfO₂ to HfO₂, which should shift nothing, yet its vacuum step lies 0.26 ± 0.05 V from that of the stack with no layer, for an unknown cause. So the zero of these shifts is unsure by about that much, and those from the blank were mostly more negative than the measured ones. This layer's mean shift is negative from the blank and positive from the stack with no layer, so the calculation doesn't show which way it moves a threshold.", "threshold_shift_of_all_cells_V": {"mean": -0.128, "standard_error": 0.074, "cells": 120, "mean_from_the_stack_with_no_layer": 0.146}, "r2SCAN": {"vacuum_step_hafnia_less_silica_eV": -1.756, "slab_gap_eV": 1.836, "highest_filled_state_shares": {"O": 0.95, "Si": 0.0, "Hf": 0.03, "Sn": 0.02, "Mo": 0.0}, "lowest_empty_state_shares": {"O": 0.38, "Si": 0.0, "Hf": 0.03, "Sn": 0.03, "Mo": 0.56}, "threshold_shift_V": -0.098, "largest_force_left_eV_per_angstrom": 0.085, "dopants": {"Mo": {"effective_coordination_number": 5.05, "oxygen_bond_angstrom": 1.88, "share_of_its_oxygens_on_Si": 0.0, "share_of_its_oxygens_on_Hf": 0.82}, "Sn": {"effective_coordination_number": 4.79, "oxygen_bond_angstrom": 2.021, "share_of_its_oxygens_on_Si": 0.3, "share_of_its_oxygens_on_Hf": 0.45}}, "Si_O_Si_bridges": 45, "oxygens_on_one_Si": 6, "O_O_bonds": 0}, "structure_from_the_learned_potentials": {"cell_angstrom": [10.5, 10.5, 30.0], "elements": "O O O O O O O O O O Si O O Si O Si O Si Si Si O O Si O Si Si O O O O O O O O O Si Si Si Si O O O O Si Si Si Si O O O O O O Si O Si Si Si O Si Si O O O Si O O O O O O O Hf O O Hf O O O Hf Hf O Hf O Hf Hf Hf Hf O Hf O O Hf O O O Hf Hf Hf O O O O O O O O O O O O Hf Hf O Hf Hf O O O Hf O O Hf O O O O O Hf O O O O O O Hf O O Hf O O O O Hf O O O Sn Sn Sn Sn Mo Mo O Sn O O O O O O Sn O O O O O O O O", "tags": "00000010100110011001011100111000000101111111001101010010101110101011111111121122221111221121212211222221111222121122121111112121212212212211222211111111111111111111111111", "positions_angstrom": [[5.554, 1.892, 6.378], [6.562, 4.452, 5.87], [10.26, 9.547, 7.816], [0.335, 1.472, 8.934], [4.855, 10.169, 7.743], [3.696, 0.195, 5.402], [9.479, 4.37, 12.062], [0.95, 10.071, 5.489], [0.852, 8.388, 12.451], [6.982, 8.707, 7.844], [5.445, 3.518, 6.672], [5.067, 9.375, 12.891], [4.817, 0.873, 11.349], [2.313, 3.588, 6.306], [0.058, 5.784, 8.081], [4.274, 6.512, 9.73], [0.276, 6.066, 13.352], [0.138, 5.9, 6.467], [1.889, 1.726, 8.538], [10.444, 4.47, 13.375], [4.656, 7.613, 8.648], [2.714, 6.128, 9.18], [10.359, 7.089, 12.161], [7.928, 4.053, 10.047], [2.177, 0.62, 5.862], [10.296, 10.442, 9.144], [5.656, 5.591, 9.864], [2.24, 0.22, 12.061], [8.745, 2.005, 11.298], [8.821, 9.131, 5.785], [3.919, 3.954, 6.214], [5.776, 3.847, 8.262], [0.394, 7.495, 6.117], [2.238, 0.575, 7.47], [6.264, 9.827, 5.602], [5.735, 10.075, 11.626], [7.304, 8.705, 6.23], [3.269, 1.27, 11.301], [1.146, 5.744, 9.559], [7.026, 8.193, 14.261], [8.839, 10.412, 9.842], [4.042, 7.213, 11.183], [0.256, 6.662, 10.611], [2.42, 4.112, 11.981], [7.601, 5.665, 6.312], [6.919, 4.729, 9.066], [8.67, 0.422, 11.38], [6.592, 2.697, 15.394], [7.612, 5.646, 7.935], [3.542, 5.163, 12.499], [9.173, 5.46, 5.866], [9.993, 0.016, 12.229], [2.057, 3.175, 7.854], [10.387, 9.056, 6.273], [0.845, 9.686, 10.131], [5.102, 0.3, 6.258], [4.421, 6.538, 12.618], [5.566, 8.991, 8.608], [1.558, 4.466, 10.598], [0.9, 9.853, 11.738], [8.255, 3.488, 11.514], [7.103, 7.134, 5.775], [3.428, 5.078, 16.124], [1.957, 2.213, 5.44], [7.442, 6.903, 13.318], [1.336, 4.87, 5.956], [5.831, 9.344, 10.168], [6.076, 6.41, 12.598], [3.231, 2.741, 11.897], [8.711, 7.29, 12.326], [2.856, 1.447, 9.76], [7.284, 10.443, 12.02], [1.316, 2.808, 19.331], [8.327, 2.704, 17.459], [6.663, 6.73, 19.064], [1.3, 7.167, 23.066], [8.32, 6.83, 20.988], [10.019, 1.408, 18.882], [8.299, 5.801, 24.541], [10.05, 4.502, 24.17], [4.802, 1.918, 23.069], [4.802, 5.798, 24.538], [10.058, 5.48, 20.505], [8.564, 0.381, 16.401], [10.026, 0.125, 20.494], [1.104, 8.081, 19.184], [6.548, 9.75, 24.168], [6.552, 4.505, 24.169], [6.592, 3.828, 19.044], [6.552, 0.114, 20.462], [6.548, 8.278, 22.776], [8.317, 1.726, 20.784], [1.299, 1.916, 23.07], [1.332, 4.38, 20.65], [1.298, 8.607, 24.591], [8.298, 0.549, 24.545], [5.014, 8.009, 19.132], [6.657, 1.322, 16.76], [10.048, 9.752, 24.169], [3.051, 3.027, 22.784], [10.05, 3.028, 22.782], [8.297, 8.607, 24.588], [4.803, 3.358, 24.595], [1.918, 7.485, 16.078], [1.344, 6.902, 20.883], [4.763, 6.869, 20.913], [3.064, 3.758, 18.954], [4.796, 0.548, 24.54], [10.05, 8.278, 22.779], [3.05, 8.279, 22.778], [6.567, 9.3, 18.862], [8.299, 7.166, 23.063], [3.073, 5.491, 20.265], [9.943, 8.675, 14.87], [4.799, 7.166, 23.064], [3.051, 4.502, 24.171], [3.278, 9.968, 15.422], [1.3, 5.797, 24.539], [3.002, 1.173, 19.006], [8.285, 8.035, 19.176], [9.961, 6.754, 19.022], [4.661, 1.752, 17.159], [4.763, 2.737, 19.265], [4.875, 9.499, 20.71], [8.3, 3.359, 24.595], [9.973, 3.844, 19.087], [10.047, 5.749, 22.583], [1.3, 10.011, 17.363], [8.3, 1.915, 23.07], [4.834, 1.564, 20.883], [1.299, 3.356, 24.598], [3.042, 0.5, 22.584], [8.267, 9.606, 20.774], [3.05, 5.751, 22.584], [10.045, 0.5, 22.585], [3.065, 10.397, 20.555], [4.799, 8.606, 24.592], [6.547, 0.5, 22.584], [6.485, 5.432, 20.513], [4.244, 6.136, 18.592], [1.297, 0.547, 24.543], [6.551, 5.75, 22.581], [6.552, 3.029, 22.781], [3.048, 9.753, 24.169], [4.016, 7.241, 14.023], [3.078, 8.764, 19.105], [4.61, 7.807, 16.748], [8.19, 8.983, 15.71], [10.359, 1.081, 16.87], [7.689, 3.893, 14.413], [4.942, 8.829, 14.821], [8.297, 2.924, 19.259], [3.208, 6.508, 16.973], [8.212, 7.832, 17.208], [1.251, 9.23, 15.384], [4.759, 4.29, 20.674], [6.64, 1.42, 18.862], [0.897, 0.717, 15.169], [7.056, 3.54, 12.586], [1.24, 9.533, 20.719], [1.358, 3.767, 13.159], [2.862, 0.892, 16.903], [1.232, 1.594, 20.932], [1.411, 2.343, 17.232], [9.658, 3.72, 14.591], [9.955, 9.265, 18.964], [1.934, 6.293, 18.407], [8.274, 4.328, 20.654], [7.856, 5.815, 14.439], [6.262, 10.05, 15.818]]}, "structure_after_r2SCAN": {"cell_angstrom": [10.5, 10.5, 30.0], "elements": "O O O O O O O O O O Si O O Si O Si O Si Si Si O O Si O Si Si O O O O O O O O O Si Si Si Si O O O O Si Si Si Si O O O O O O Si O Si Si Si O Si Si O O O Si O O O O O O O Hf O O Hf O O O Hf Hf O Hf O Hf Hf Hf Hf O Hf O O Hf O O O Hf Hf Hf O O O O O O O O O O O O Hf Hf O Hf Hf O O O Hf O O Hf O O O O O Hf O O O O O O Hf O O Hf O O O O Hf O O O Sn Sn Sn Sn Mo Mo O Sn O O O O O O Sn O O O O O O O O", "tags": "00000010100110011001011100111000000101111111001101010010101110101011111111121122221111221121212211222221111222121122121111112121212212212211222211111111111111111111111111", "positions_angstrom": [[5.554, 1.892, 6.378], [6.562, 4.452, 5.87], [10.26, 9.547, 7.816], [0.335, 1.472, 8.934], [4.855, 10.169, 7.743], [3.696, 0.195, 5.402], [9.513, 4.416, 12.035], [0.95, 10.071, 5.489], [0.913, 8.411, 12.48], [6.982, 8.707, 7.844], [5.445, 3.518, 6.672], [5.057, 9.39, 12.811], [4.846, 0.919, 11.313], [2.313, 3.588, 6.306], [0.058, 5.784, 8.081], [4.276, 6.496, 9.703], [0.304, 6.091, 13.347], [0.138, 5.9, 6.467], [1.889, 1.726, 8.538], [10.469, 4.495, 13.355], [4.656, 7.613, 8.648], [2.727, 6.096, 9.156], [10.405, 7.106, 12.145], [7.953, 4.043, 10.015], [2.177, 0.62, 5.862], [10.296, 10.442, 9.144], [5.662, 5.586, 9.859], [2.268, 0.219, 12.043], [8.866, 2.029, 11.3], [8.821, 9.131, 5.785], [3.919, 3.954, 6.214], [5.776, 3.847, 8.262], [0.394, 7.495, 6.117], [2.238, 0.575, 7.47], [6.264, 9.827, 5.602], [5.758, 10.119, 11.586], [7.304, 8.705, 6.23], [3.288, 1.275, 11.282], [1.155, 5.739, 9.532], [7.025, 8.198, 14.102], [8.839, 10.426, 9.839], [4.042, 7.225, 11.142], [0.332, 6.694, 10.609], [2.422, 4.108, 11.939], [7.601, 5.665, 6.312], [6.919, 4.729, 9.066], [8.694, 0.45, 11.368], [6.527, 2.741, 15.259], [7.612, 5.646, 7.935], [3.569, 5.147, 12.412], [9.173, 5.46, 5.866], [10.001, -0.017, 12.211], [2.057, 3.175, 7.854], [10.387, 9.056, 6.273], [0.847, 9.677, 10.124], [5.102, 0.3, 6.258], [4.462, 6.505, 12.532], [5.566, 8.991, 8.608], [1.538, 4.45, 10.569], [0.925, 9.867, 11.719], [8.317, 3.498, 11.477], [7.103, 7.134, 5.775], [3.411, 5.025, 15.874], [1.957, 2.213, 5.44], [7.467, 6.895, 13.204], [1.336, 4.87, 5.956], [5.863, 9.363, 10.153], [6.114, 6.379, 12.485], [3.219, 2.731, 11.896], [8.756, 7.296, 12.248], [2.86, 1.446, 9.751], [7.293, 10.516, 12.01], [1.296, 2.708, 19.09], [8.352, 2.668, 17.2], [6.649, 6.639, 18.822], [1.295, 7.022, 22.812], [8.311, 6.702, 20.732], [10.018, 1.33, 18.614], [8.295, 5.656, 24.287], [10.045, 4.357, 23.916], [4.797, 1.773, 22.815], [4.797, 5.653, 24.284], [10.055, 5.372, 20.249], [8.562, 0.359, 16.164], [10.02, 0.025, 20.226], [1.09, 7.987, 18.936], [6.543, 9.605, 23.914], [6.548, 4.36, 23.914], [6.591, 3.744, 18.773], [6.544, -0.005, 20.216], [6.544, 8.133, 22.522], [8.344, 1.621, 20.536], [1.294, 1.771, 22.816], [1.322, 4.267, 20.401], [1.294, 8.462, 24.337], [8.293, 0.404, 24.291], [5.002, 7.914, 18.85], [6.679, 1.309, 16.552], [10.043, 9.607, 23.915], [3.046, 2.882, 22.53], [10.045, 2.883, 22.528], [8.292, 8.462, 24.334], [4.798, 3.213, 24.341], [1.985, 7.494, 15.771], [1.348, 6.78, 20.616], [4.752, 6.742, 20.659], [3.054, 3.658, 18.719], [4.792, 0.404, 24.286], [10.045, 8.132, 22.524], [3.045, 8.134, 22.524], [6.561, 9.219, 18.615], [8.294, 7.021, 22.809], [3.072, 5.377, 20.014], [9.936, 8.575, 14.774], [4.794, 7.021, 22.81], [3.046, 4.357, 23.917], [3.28, 9.971, 15.213], [1.296, 5.652, 24.285], [2.985, 1.076, 18.77], [8.278, 7.938, 18.939], [9.956, 6.655, 18.777], [4.673, 1.7, 16.982], [4.754, 2.646, 19.034], [4.863, 9.378, 20.454], [8.296, 3.214, 24.341], [9.954, 3.756, 18.84], [10.042, 5.604, 22.329], [1.274, 10.0, 17.078], [8.295, 1.77, 22.816], [4.826, 1.435, 20.623], [1.294, 3.211, 24.344], [3.037, 0.355, 22.33], [8.265, 9.495, 20.526], [3.045, 5.606, 22.33], [10.041, 0.355, 22.331], [3.055, 10.274, 20.304], [4.794, 8.461, 24.338], [6.542, 0.355, 22.33], [6.467, 5.337, 20.26], [4.215, 6.045, 18.344], [1.292, 0.402, 24.289], [6.547, 5.605, 22.327], [6.548, 2.884, 22.527], [3.043, 9.608, 23.915], [4.08, 7.193, 13.946], [3.052, 8.685, 18.843], [4.614, 7.787, 16.608], [8.188, 8.955, 15.543], [10.36, 1.081, 16.572], [7.708, 3.925, 14.366], [4.952, 8.808, 14.709], [8.28, 2.838, 19.02], [3.173, 6.454, 16.712], [8.165, 7.738, 16.985], [1.245, 9.225, 15.1], [4.757, 4.178, 20.433], [6.707, 1.355, 18.647], [0.812, 0.686, 14.842], [7.114, 3.533, 12.539], [1.225, 9.417, 20.475], [1.382, 3.797, 13.147], [2.878, 0.832, 16.701], [1.224, 1.473, 20.676], [1.437, 2.29, 16.969], [9.674, 3.732, 14.56], [9.951, 9.174, 18.7], [1.895, 6.207, 18.094], [8.259, 4.206, 20.403], [7.873, 5.842, 14.362], [6.261, 10.025, 15.681]]}, "run_times": ["melt and quench of 2 cells with the learned potential PET-MAD, 64 runs (170 atoms): 3,435 to 5,877 s each on 4 vCPUs (AMD EPYC, Intel Xeon).", "r²SCAN relaxation, 128 runs (170 atoms): 149 to 1,060 s each on 16 vCPUs (AMD EPYC, Intel Xeon).", "HSE06 single point, 3 runs (170 atoms): 478 to 799 s each on 16 vCPUs (AMD EPYC, Intel Xeon)."]}